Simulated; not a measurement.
{"property": "XPS core-level shifts at a defect", "host": "tetragonal SrTiO₃", "formula": "SrTiO3", "space_group": "I4/mcm", "defect": "a vacancy of O", "symbol": "v_O(+2)", "charge": 2, "series": ["Core-level shifts of the host's atoms around native defects in tetragonal SrTiO₃"], "method": "Every value is calculated by DFT, and not measured, in the plane-wave PAW program VASP 6.6.1. The cell has 130 sites, on a lattice from r²SCAN in our DFT code, with one mean-value k-point, a cutoff of 410 eV and the PAW files O, Sr_sv and Ti_sv. The start is the lowest state of this charge in an earlier search of many sites, shapes and spins, in r²SCAN and HSE06. Its relaxation is in the meta-GGA r²SCAN, as a closed shell. That state's bonds, charges and core levels are used to choose at most three atoms, within 5.5 Å of the defect. On that structure, r²SCAN, the screened hybrid HSE06 and the GGA PBEsol give each one's binding energy as the difference of two total energies (ΔSCF), without and with a whole core hole. Its electron leaves the cell, the valence electrons relax, and the atoms and the other core electrons are held. The hole has no spin, and there is no spin–orbit coupling. Such an energy holds a constant of the PAW file, so only its shift is given, from a reference in the same supercell. Our own code aligns each cell with the perfect one by its far atoms' core levels, and takes out the potential of a charged defect's images, as Kumagai and Oba's point charges (Phys. Rev. B 89, 195205) in the crystal's calculated static permittivity. Bader charges are from critic2, with the smooth valence density summed in the whole density's basins, so they can differ from all-electron ones. The warm-ups start from neutral atoms' density, which in a charged cell draws a harmless warning from VASP's mixer (BRMIX).", "definitions": "A positive shift is to a higher binding energy. It's that between two peaks of one sample, with one Fermi level, in the limit of few defects. A defect that moves the Fermi level also moves all the peaks together, which isn't counted. A charged defect's own potential is counted, with no screening by free carriers or by a nearby defect of the other sign. The initial-state part is from the Kohn–Sham core level in the ground state, and the screening part is the rest, which is negative where the electrons screen the hole better than at the reference. The final state is the one that an SCF with a closed shell reached, and there are no satellites, widths or intensities. Few atoms lie beside a dilute defect, so a shift doesn't show that its peak could be seen. A small v is a vacancy.", "lab_check": "This method missed its lab check, whose mark was a mean miss of 25%. On 36 shifts of a host's atom with one or two known bonds changed, r²SCAN's mean miss was 0.63 eV, or 56% of the measured shifts' mean size (59% in HSE06 and 52% in PBEsol). Of the 34 that were measured at 0.3 eV or more, it gave 33 the right sign and 1 almost no shift, but it gave the smaller shift of Si–H in silicon the wrong sign. All are lines of O, C, Si, Ge or As, so no metal's line was checked, and none was measured at a lone defect in a bulk crystal. They are of the same bond at a surface, at an interface or in a film, where its strain, screening and charge differ. Our shift was too large in 13 of the 14 where our defect was charged (mostly O–H), and too small in 15 of the 22 where it was neutral. On 6 shifts between two forms of a guest, mostly in heavily doped or implanted samples, r²SCAN's mean miss was 2.55 eV (89%), with every sign right. Most of that miss is from two shifts in SiO₂ between forms of opposite charge, which it made about 2.5 times too large.", "known_error": "In our tests in r²SCAN, a cell about twice as large moved 35 shifts at 16 charged defects by a mean 0.02 eV (1.5% of their mean size) and at most 0.08, and 12 shifts at 6 neutral ones by a mean 0.04 eV (6%) and at most 0.15, at a deep defect in silicon. A cutoff of 600 eV with harder PAW files for the light elements moved 20 shifts by a mean 0.01 eV (0.7%). Like atoms' core levels in the perfect cells differ by up to 0.04 eV, and mostly by under 0.01, so a shift of under 0.1 eV means little. Searching 61 defects again, with three times the random moves, found a lower state at 7 of their 183 stable charges (4%).", "lines": [{"line": "Ti 2p", "atom": "Ti1", "which": "the Ti whose bonds the defect changes most, or one of several such, which is on or near a site of its own, 2.1 Å from the nearest part of the defect", "neighbours_in_r²SCAN": "5 O at 1.78 to 1.94 Å", "Bader_charge_in_r²SCAN_e": 2.2, "against": "the line of Ti in the perfect crystal", "shift_eV": {"r²SCAN": -0.24, "HSE06": -0.32, "PBEsol": -0.22}, "agreement_between_methods": "The three methods agree on the sign. They span 0.10 eV, or 38% of their mean size.", "parts_in_r²SCAN_eV": {"initial_state": -0.37, "screening": 0.13}, "alignment_and_images_included_in_r²SCAN_eV": -0.02, "reference_sites_in_r²SCAN": [{"neighbours": "6 O at 1.96 Å", "Bader_charge_e": 2.29}]}, {"line": "O 1s", "atom": "O5", "which": "the O whose bonds the defect changes most, or one of several such, which is on or near a site of its own, 2.6 Å from the nearest part of the defect", "neighbours_in_r²SCAN": "2 Ti at 1.93 to 2.00 Å and 4 Sr at 2.67 to 2.98 Å", "Bader_charge_in_r²SCAN_e": -1.31, "against": "the line of O on the same kind of site in the perfect crystal", "shift_eV": {"r²SCAN": 0.12, "HSE06": 0.13, "PBEsol": 0.1}, "shift_from_the_mean_line_of_all_its_sites_eV": {"r²SCAN": 0.12, "HSE06": 0.12, "PBEsol": 0.09}, "agreement_between_methods": "The three methods don't settle the sign, as at least one is within 0.1 eV of zero. They span 0.03 eV, or 26% of their mean size.", "parts_in_r²SCAN_eV": {"initial_state": 0.14, "screening": -0.02}, "alignment_and_images_included_in_r²SCAN_eV": -0.02, "reference_sites_in_r²SCAN": [{"is_this_atom's": true, "share": 0.67, "neighbours": "2 Ti at 1.96 Å and 4 Sr at 2.67 to 2.85 Å", "Bader_charge_e": -1.31, "shift_from_the_mean_eV": 0.0}, {"share": 0.33, "neighbours": "2 Ti at 1.96 Å and 4 Sr at 2.76 Å", "Bader_charge_e": -1.31, "shift_from_the_mean_eV": 0.01}]}, {"line": "O 1s", "atom": "O16", "which": "of the O at and around the defect, the one with the largest initial-state shift, which is on or near a site of its own, 3.9 Å from the nearest part of the defect", "neighbours_in_r²SCAN": "2 Ti at 1.78 to 2.08 Å and 4 Sr at 2.78 to 2.83 Å", "Bader_charge_in_r²SCAN_e": -1.25, "against": "the line of O on the same kind of site in the perfect crystal", "shift_eV": {"r²SCAN": 0.83, "HSE06": 0.84, "PBEsol": 0.78}, "shift_from_the_mean_line_of_all_its_sites_eV": {"r²SCAN": 0.84, "HSE06": 0.85, "PBEsol": 0.78}, "agreement_between_methods": "The three methods agree on the sign. They span 0.06 eV, or 7% of their mean size.", "parts_in_r²SCAN_eV": {"initial_state": 0.73, "screening": 0.1}, "alignment_and_images_included_in_r²SCAN_eV": -0.02, "reference_sites_in_r²SCAN": [{"share": 0.67, "neighbours": "2 Ti at 1.96 Å and 4 Sr at 2.67 to 2.85 Å", "Bader_charge_e": -1.31, "shift_from_the_mean_eV": 0.0}, {"is_this_atom's": true, "share": 0.33, "neighbours": "2 Ti at 1.96 Å and 4 Sr at 2.76 Å", "Bader_charge_e": -1.31, "shift_from_the_mean_eV": 0.01}]}], "structure_in_r²SCAN": {"shape": "A 6-fold site of O is empty. The empty site of O is of kind 2 of 2, which has 2 Ti at 1.96 Å and 4 Sr at 2.76 Å in the perfect crystal.", "largest_force_eV_per_Å": 0.02, "triplet_above_the_closed_shell_at_this_structure_and_k_point_eV": 2.55, "nearest_and_most_shifted_atoms": {"columns": "atom, x, y and z (Å from the defect's middle), Bader charge (e), and initial-state shift (eV; O 1s, Sr 3d and Ti 2p) from its own site in the perfect crystal, or for one of the defect's own atoms from its reference", "rows": ["Ti1 0.016 0.010 2.111 +2.20 -0.37", "Ti2 0.013 0.013 -2.130 +2.20 -0.37", "O3 -1.317 1.349 1.731 -1.32 +0.13", "O4 -1.313 1.344 -1.737 -1.32 +0.13", "O5 1.361 -1.328 1.733 -1.31 +0.14", "O6 -1.322 -1.333 1.766 -1.32 +0.12", "O7 1.365 -1.327 -1.763 -1.32 +0.14", "O8 1.368 1.353 1.762 -1.32 +0.13", "O9 -1.317 -1.343 -1.811 -1.32 +0.12", "O10 1.373 1.350 -1.781 -1.32 +0.13", "Sr11 -2.839 -0.003 -0.010 +1.62 -0.19", "Sr12 -0.001 -2.842 -0.003 +1.62 -0.18", "Sr13 0.024 2.859 -0.006 +1.62 -0.20", "Sr14 2.878 0.015 0.000 +1.62 -0.19", "O15 0.022 0.013 3.892 -1.25 +0.73", "O16 0.015 0.036 -3.912 -1.25 +0.73", "O17 -2.662 2.676 3.874 -1.28 +0.20", "O18 2.718 -2.684 -3.889 -1.28 +0.19"]}, "primitive_cell_Å": ["-5.5178 0.0000 0.0000", "0.0000 -5.5178 0.0000", "2.7589 2.7589 3.9129"], "supercell_matrix": [[-2, 1, 0], [-1, -1, 1], [2, 1, 3]], "nearest_image_Å": 12.3}, "run_times": ["r²SCAN relaxation in VASP, with core levels and a triplet's single point (129 atoms): 1,172 s on 16 vCPUs (AMD EPYC).", "r²SCAN relaxation of the perfect cell in VASP, with core levels and Bader charges (130 atoms): 259 s on 16 vCPUs (AMD EPYC).", "r²SCAN single point in VASP, and its Bader charges in critic2, 2 runs (129 to 130 atoms): 204 to 336 s each on 16 vCPUs (AMD EPYC, Intel Xeon).", "r²SCAN single points without a core hole and with each, in VASP, from a semilocal warm-up, 3 runs (129 to 130 atoms): 551 to 1,756 s each on 16 vCPUs (AMD EPYC).", "HSE06 single point without a core hole, in VASP, from a semilocal warm-up, 2 runs (129 to 130 atoms): 923 to 1,361 s each on 16 vCPUs (AMD EPYC).", "HSE06 single point with a core hole, in VASP, from a semilocal warm-up, 6 runs (129 to 130 atoms): 832 to 2,580 s each on 16 vCPUs (AMD EPYC).", "PBEsol single points without a core hole and with each, in VASP, from a semilocal warm-up, 3 runs (129 to 130 atoms): 331 to 511 s each on 16 vCPUs (AMD EPYC, Intel Xeon).", "PBEsol single point without a core hole, in VASP, from a semilocal warm-up (130 atoms): 203 s on 16 vCPUs (AMD EPYC)."]}